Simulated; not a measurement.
{"formula": "SrAg3Ga3", "space_group": "P2_1/m", "property": "Bader charges", "method": {"name": "r²SCAN, with Bader's analysis of the density", "program": "our DFT code", "known_error": "In our tests on over 100 crystals, our DFT code's and VASP's mean charges of an element differed by 0.01 e in the median, and by about 0.3 e at most, in perchlorates, where our DFT code's match a calculation with all the electrons."}, "notes": ["Sites are numbered by element in the order of the structure's list, and are given only where an element's atoms differ by 0.05 e or more.", "A Bader charge is not an oxidation state: in a salt it's usually smaller, and in an alloy it also counts how the atoms share the space.", "Our own script averages the atoms' charges, and gives any maximum of the density on a bond between two like atoms of a non-metal or metalloid to those atoms.", "Electrons between the atoms, as in an electride, count as an atom's unless the density has a maximum there."], "structure": {"cell": {"a": 7.566, "b": 4.443, "c": 9.06, "beta": 106.36}, "sites": [["Sr", "2e", 0.1012, 0.25, 0.3292], ["Ag", "2e", 0.2759, 0.25, 0.7558], ["Ag", "2e", 0.4862, 0.25, 0.0987], ["Ag", "2e", 0.7367, 0.25, 0.9038], ["Ga", "2e", 0.0926, 0.25, 0.9537], ["Ga", "2e", 0.5392, 0.25, 0.6154], ["Ga", "2e", 0.691, 0.25, 0.4]], "relaxed_in": "r²SCAN", "starting_structure": "a calculated one from the Alexandria database"}, "values": {"mean_charges_e": {"Sr": 1.39, "Ag": -0.3, "Ga": -0.16}, "charges_of_unlike_sites_e": {"Ag1": -0.45, "Ag2": -0.07, "Ag3": -0.39, "Ga1": -0.05, "Ga2": -0.14, "Ga3": -0.29}, "mean_basin_volumes_Å3": {"Sr": 20.4, "Ag": 21.1, "Ga": 20.8}}, "ground_state": {"method": "r²SCAN", "program": "our DFT code", "energy_above_hull_meV_per_atom": 91, "magnetic_order": "none"}, "run_times": {"this_property": ["Our DFT code, r²SCAN single point with Bader charges (14 atoms, 288 k-points): 23 s on 16 vCPUs (Intel Xeon)."]}}